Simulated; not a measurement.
{"material": "amorphous Hf₄₂Y₃₈Zr₂₀ oxide", "family": "amorphous high-κ oxides", "design": {"base": "Hf", "second": "Y", "second_percent": 38, "third": "Zr", "third_percent": 20, "fourth": null, "fourth_percent": 0, "nitrogen": 0}, "nominal_atomic_percent": {"Hf": 14.95, "O": 64.41, "Y": 13.52, "Zr": 7.12}, "method": "One cell of this glass, which learned potentials quenched from the melt and DFT then relaxed. One cell's values scatter about the glass's. Springs kept the hot anions from pairing. So fast a quench leaves more disorder than a real glass has, and the composition may really crystallise or unmix. VASP then calculated the cells in r²SCAN+rVV10 at one k-point, without spin. A cell counts as relaxed if no force is over 0.15 eV/Å. A learned potential proposes how the ions follow a strain or a field, and directions in which it slides are pinned. That can leave one cell's modulus a fifth too high. The moduli are Voigt's averages, an upper bound. Neighbours are counted within 1.32 times the cation's usual distance to its three nearest anions, and their means are over the cations. The mean bond length averages each kind of bond's median. The formation energy is from the elements' crystals and molecules, whose runs had their own cutoff and k-meshes, with no correction. The electrons' responses are plain r²SCAN's. The spectrum is of independent electrons on a finer mesh, with the empty bands raised by HSE06's shift. Tauc's line is fitted where α is 30,000 to 200,000 per cm, and no gap is given where it ends well below the cells' lowest transitions. The index is at 633 nm, from ε∞ in a finite field, with that spectrum's dispersion.", "check_against_measurements": {"summary": "Against measurements on dense films and bulk glasses of oxides and oxynitrides, this method's mean error, and its root-mean-square error in a change, were: density 1% low and 5% (45 cases); Young's modulus 18% low and 21% (29 cases); index 1% high and 3% (34 cases); dielectric constant κ 3% low and 37% (76 cases); Tauc gap 13% low and 23% (31 cases, and 1 with no value). Over amorphous materials of all sorts, they were 1% high and 2% for 50 bond lengths, and 1% high and 13% for 53 coordination numbers. No formation energy or thermal conductivity was compared.", "properties": {"density": {"bar": "met", "least_change_taken_as_resolved": "12%"}, "Young's modulus": {"bar": "missed, with an error in a change of 21% (23% among films), against a bar of 11% and 64% for predicting no change", "least_change_taken_as_resolved": "26%"}, "refractive index": {"bar": "missed, with an error in a change of 4.1% among films, against a bar of 3.5% and 19% for predicting no change", "least_change_taken_as_resolved": "7%"}, "dielectric constant κ": {"bar": "missed, with an error in a change of 37% (45% among films), against a bar of 15% and 90% for predicting no change", "least_change_taken_as_resolved": "57%"}, "Tauc gap": {"bar": "missed, with an error in a change of 23%, against a bar of 9% and 39% for predicting no change", "least_change_taken_as_resolved": "26%"}, "mean bond length": {"bar": "missed, with an error in a change of 2.7% among films, against a bar of 2% and 22% for predicting no change", "least_change_taken_as_resolved": "4%"}, "mean coordination number": {"bar": "missed, with an error in a change of 13% (15% among films), against a bar of 10% and 69% for predicting no change", "least_change_taken_as_resolved": "17%"}}}, "atoms_in_the_cell": {"Hf": 15, "O": 65, "Y": 14, "Zr": 7}, "density_g_per_cm3": 7.056, "youngs_modulus_gpa": 148.846, "mean_coordination": 6.444, "mean_bond_length_angstrom": 2.172, "formation_energy_ev_per_atom": -3.788, "static_dielectric_constant": 18.641, "refractive_index": 2.066, "tauc_gap_ev": 5.52, "bulk_modulus_gpa": 132.062, "shear_modulus_gpa": 56.718, "electronic_dielectric_constant": 4.146, "hse06_gap_between_levels_at_gamma_ev": 5.419, "failures": [], "structure_from_the_learned_potential": {"cubic_cell_side_angstrom": 10.968, "positions_angstrom": {"Hf": [[8.549, 9.088, 9.859], [9.333, 3.033, 6.754], [10.843, 8.478, 3.948], [5.609, 5.742, 2.807], [5.615, 9.32, 5.166], [8.347, 10.958, 4.558], [6.087, 6.145, 6.012], [5.814, 3.392, 0.476], [0.644, 2.827, 1.436], [9.154, 5.568, 0.806], [0.669, 8.456, 0.701], [7.416, 8.287, 2.523], [1.108, 8.791, 8.396], [3.434, 0.472, 6.719], [5.478, 2.903, 5.312]], "O": [[6.591, 10.131, 3.388], [4.437, 5.012, 1.294], [5.485, 6.52, 7.997], [4.071, 7.269, 10.056], [9.549, 7.164, 4.767], [4.264, 10.721, 4.656], [10.162, 9.763, 0.107], [1.925, 0.669, 5.319], [3.336, 2.563, 6.506], [2.926, 3.444, 8.896], [2.463, 7.561, 1.238], [4.699, 7.707, 5.989], [10.456, 6.993, 1.454], [10.33, 1.969, 8.364], [7.57, 4.416, 10.879], [5.637, 1.555, 6.871], [7.02, 8.92, 8.594], [2.764, 8.027, 7.657], [1.52, 5.441, 8.668], [6.841, 1.756, 4.296], [6.282, 2.173, 9.657], [4.225, 2.518, 3.847], [0.567, 7.515, 9.855], [1.686, 1.588, 10.873], [6.528, 7.499, 4.314], [1.036, 6.748, 3.892], [10.124, 9.716, 8.329], [3.985, 0.991, 8.774], [10.497, 4.743, 7.145], [1.706, 4.354, 0.711], [8.245, 0.209, 9.846], [0.706, 9.527, 2.4], [9.214, 1.252, 3.191], [1.951, 4.929, 5.824], [7.666, 6.34, 2.037], [4.766, 9.802, 10.032], [8.784, 6.934, 9.797], [7.577, 9.144, 0.685], [4.852, 9.981, 7.113], [0.921, 4.065, 3.238], [1.723, 10.756, 7.803], [10.959, 7.469, 7.27], [5.446, 4.286, 6.879], [8.042, 3.681, 8.095], [1.568, 1.553, 2.671], [1.836, 9.784, 10.333], [10.012, 9.868, 5.312], [1.62, 8.991, 4.91], [7.82, 6.368, 6.903], [4.449, 1.891, 0.763], [10.072, 4.59, 10.195], [6.233, 4.719, 4.568], [9.605, 3.969, 1.947], [8.95, 3.797, 4.866], [5.171, 4.453, 9.757], [10.107, 1.717, 0.449], [9.016, 9.435, 3.052], [0.395, 2.663, 6.034], [6.489, 3.914, 2.315], [8.914, 1.177, 6.106], [7.356, 9.785, 5.956], [3.759, 10.394, 1.603], [7.176, 1.729, 1.384], [5.431, 7.744, 1.926], [3.891, 6.061, 3.866]], "Y": [[10.678, 5.243, 4.829], [5.332, 0.951, 2.646], [8.598, 2.594, 9.953], [2.307, 10.555, 3.434], [0.053, 0.445, 6.503], [7.115, 5.512, 8.954], [2.261, 5.66, 2.422], [8.765, 0.122, 1.313], [8.939, 8.247, 6.607], [2.586, 7.092, 5.532], [2.098, 2.734, 4.485], [3.121, 5.226, 10.221], [0.104, 0.47, 9.85], [6.266, 0.131, 8.632]], "Zr": [[4.679, 8.25, 8.344], [4.791, 2.959, 8.339], [8.172, 3.02, 3.119], [10.584, 5.984, 8.804], [3.336, 0.531, 10.691], [4.164, 8.521, 0.644], [1.559, 3.834, 7.416]]}}, "structure_relaxed_by_dft": {"cubic_cell_side_angstrom": 10.964, "positions_angstrom": {"Hf": [[8.544, 9.082, 9.859], [9.327, 3.029, 6.753], [10.839, 8.473, 3.931], [5.62, 5.732, 2.803], [5.61, 9.317, 5.161], [8.338, 10.957, 4.553], [6.086, 6.139, 6.005], [5.805, 3.396, 0.472], [0.639, 2.842, 1.427], [9.147, 5.578, 0.791], [0.674, 8.452, 0.695], [7.423, 8.272, 2.533], [1.118, 8.787, 8.396], [3.433, 0.476, 6.71], [5.486, 2.906, 5.306]], "O": [[6.591, 10.123, 3.387], [4.439, 5.018, 1.292], [5.477, 6.503, 7.983], [4.115, 7.271, 10.062], [9.531, 7.167, 4.751], [4.264, 10.722, 4.65], [10.154, 9.753, 0.105], [1.923, 0.671, 5.313], [3.313, 2.562, 6.52], [2.922, 3.446, 8.911], [2.472, 7.559, 1.232], [4.702, 7.711, 6.0], [10.431, 7.017, 1.477], [10.31, 1.966, 8.362], [7.565, 4.415, 10.875], [5.621, 1.559, 6.859], [7.002, 8.895, 8.596], [2.773, 8.015, 7.674], [1.527, 5.443, 8.647], [6.843, 1.747, 4.296], [6.27, 2.165, 9.657], [4.216, 2.512, 3.854], [0.575, 7.5, 9.853], [1.684, 1.593, 10.868], [6.53, 7.493, 4.318], [1.04, 6.749, 3.891], [10.117, 9.697, 8.329], [3.974, 0.994, 8.763], [10.482, 4.734, 7.139], [1.705, 4.367, 0.706], [8.239, 0.202, 9.847], [0.706, 9.528, 2.393], [9.208, 1.248, 3.19], [1.944, 4.921, 5.809], [7.653, 6.324, 2.032], [4.766, 9.815, 10.032], [8.792, 6.926, 9.82], [7.583, 9.121, 0.689], [4.85, 9.985, 7.105], [0.915, 4.071, 3.225], [1.724, 10.749, 7.796], [0.01, 7.46, 7.252], [5.427, 4.287, 6.867], [8.023, 3.67, 8.091], [1.552, 1.559, 2.667], [1.824, 9.777, 10.319], [10.011, 9.861, 5.3], [1.62, 8.988, 4.913], [7.82, 6.372, 6.905], [4.443, 1.896, 0.766], [10.081, 4.588, 10.194], [6.251, 4.709, 4.561], [9.6, 3.971, 1.936], [8.955, 3.786, 4.86], [5.172, 4.459, 9.752], [10.099, 1.714, 0.449], [9.01, 9.434, 3.054], [0.39, 2.651, 6.043], [6.476, 3.899, 2.314], [8.907, 1.169, 6.102], [7.351, 9.781, 5.957], [3.764, 10.395, 1.603], [7.175, 1.729, 1.384], [5.438, 7.74, 1.944], [3.911, 6.062, 3.883]], "Y": [[10.668, 5.252, 4.824], [5.331, 0.952, 2.647], [8.588, 2.585, 9.954], [2.3, 10.561, 3.431], [0.052, 0.435, 6.497], [7.108, 5.51, 8.948], [2.282, 5.661, 2.429], [8.756, 0.116, 1.312], [8.944, 8.256, 6.605], [2.58, 7.089, 5.551], [2.087, 2.739, 4.486], [3.117, 5.246, 10.215], [0.104, 0.473, 9.844], [6.264, 0.137, 8.619]], "Zr": [[4.703, 8.249, 8.342], [4.781, 2.962, 8.338], [8.17, 3.022, 3.112], [10.587, 5.975, 8.792], [3.341, 0.537, 10.688], [4.182, 8.526, 0.651], [1.564, 3.822, 7.412]]}}, "run_times": ["melt and quench on the learned potential PET-MAD-S 1.6 (with VASP's single points, to correct its pressure), 6 runs (99 to 101 atoms): 6,629 to 9,969 s each on 4 vCPUs (AMD EPYC).", "r²SCAN+rVV10 relaxation in VASP, 6 runs (99 to 101 atoms): 341 to 854 s each on 16 vCPUs (AMD EPYC, Intel Xeon).", "r²SCAN response to a field in VASP, 4 runs (99 to 101 atoms): 1,773 to 2,328 s each on 16 vCPUs (AMD EPYC).", "r²SCAN+rVV10 force constants in VASP, 4 runs (99 to 101 atoms): 552 to 704 s each on 16 vCPUs (AMD EPYC, Intel Xeon).", "r²SCAN+rVV10 elastic constants in VASP, 6 runs (99 to 101 atoms): 915 to 1,568 s each on 16 vCPUs (AMD EPYC).", "HSE06 levels in VASP, 4 runs (99 to 101 atoms): 276 to 438 s each on 16 vCPUs (AMD EPYC).", "r²SCAN optical spectrum in VASP, 4 runs (99 to 101 atoms): 930 to 1,182 s each on 16 vCPUs (AMD EPYC, Intel Xeon)."]}